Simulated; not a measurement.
{"formula": "Na3SbS4", "space_group": "P-42_1c", "property": "the electronic and static permittivities, Born charges and optical vibrations at Γ", "method": {"name": "the dielectric response, starting from the crystal as relaxed in revPBE", "program": "our DFT code", "run_in": "revPBE", "as_run": ["Our DFT code calculated the response to a field and the vibrations at Γ by perturbation theory in revPBE, for the relaxed crystal."], "by_quantity": ["birefringence: revPBE, of the electrons alone, at long wavelengths; in size", "refractive index: revPBE, of the electrons alone, at long wavelengths"], "in_general": "Perturbation theory gives the electronic permittivity and, except in most magnets, the Born charges. Where it can't take the ground state's functional, another stands in. Harmonic vibrations give the ions' part. Against measurements, r²SCAN's electronic permittivity was typically 5% off (HSE06's 2%), at worst 31% high or 66% low, and the top frequency 3%. Across 120 crystals, r²SCAN's static permittivity was typically 4% off below 20, and 21% above. Our DFT code gives the electrons' response and force constants. A repeat uses VASP. Our own scripts take slopes where runs give only forces or Berry phases, impose symmetry and sum rules, find the modes, and apply Gonze and Lee's formulas."}, "notes": ["Our DFT code calculated the response to a field and the vibrations at Γ by perturbation theory in revPBE, for the relaxed crystal."], "caution": "Some of these results are doubtful; see the notes after them.", "values": {"electronic_permittivity": 4.26, "static_permittivity": null, "refractive_index": 2.065, "birefringence": 0.011, "lowest_optical_vibration_at_Γ_in_cm⁻¹": 12, "highest_vibration_at_Γ_without_the_longitudinal_shift_in_cm⁻¹": 370, "highest_vibration_at_Γ_with_the_longitudinal_shift_in_cm⁻¹": 378}, "structure": {"cell": {"a": 7.378, "c": 7.571}, "sites": [["Na", "2a", 0, 0, 0], ["Na", "4d", 0, 0.5, 0.0955], ["Sb", "2b", 0, 0, 0.5], ["S", "8e", 0.1672, 0.2046, 0.3218]], "relaxed_in": "revPBE", "starting_structure": "a measured one from the Crystallography Open Database"}, "notes_on_the_results": {"notes": ["Electronic permittivity ε∞, with the ions held: 4.28 in the plane of a and b and 4.23 along c, with a mean of 4.26. Well below the gap and above the vibrations, the mean gives a refractive index of 2.065, and the birefringence is 0.011, with the lower index for a field along c.", "Born charges in e, as means over directions: Na1 +1.30 (principal values +1.17, +1.17 and +1.57), Na2 +1.23 (principal values +1.08, +1.14 and +1.47), Sb +2.91, S −1.67 (principal values −2.15, −1.44 and −1.42).", "The static permittivity is too unsure to count as a result. It rests on a polar vibration so soft, at 37 cm⁻¹, that a small error in the forces would change it by more than a fifth. As calculated, the static permittivity would be 22.8 in the plane of a and b and 20.1 along c, with a mean of 21.9. The lowest vibration that adds 0.1 or more is at 12 cm⁻¹ (kinetic energy 48% Na and 46% S). The polar vibrations' mean frequency, weighted by what each adds and taken over inverse squares, is only roughly 38 cm⁻¹.", "Optical vibrations at Γ, without the longitudinal shift, run from 12 to 370 cm⁻¹, and number 45. The lowest one's kinetic energy is 48% Na and 46% S, and the highest one's 72% S and 26% Sb. With the field that a long polar wave brings, the highest frequency in any direction is 378 cm⁻¹."], "on_the_method": {"caveats": ["The static permittivity is too unsure to count as a result. It rests on a polar vibration so soft, at 37 cm⁻¹, that a small error in the forces would change it by more than a fifth."]}}, "run_times": {"this_calculation": ["Our DFT code, revPBE DFPT Γ-point phonons, permittivity and Born charges with their ground state (16 atoms, 36 k-points, further k-points of its own for the field's response): 35 s on 16 vCPUs (AMD EPYC)."]}}